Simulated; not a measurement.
{"formula": "KP", "space_group": "P2_12_12_1", "property": "pair of antisites", "of": {"defect": "K and P on each other's sites", "charge": 0}, "method": {"name": "r²SCAN+rVV10 supercell, relaxed in a fixed cell", "program": "dft", "known_error": "It wasn't checked against measurement; in our tests larger cells changed it by up to 0.52 eV, and may change it by more where the two atoms aren't neighbours or leave their sites."}, "notes": ["Only the neutral defect was calculated, though in a crystal with a gap a charged one may cost less.", "An element's sites are numbered in the order in which the structure lists them.", "The remaining notes are on the crystal's structure and ground state.", "The gap in r²SCAN+rVV10 is typically 20 to 30% too narrow, by our tests."], "caution": "The crystal's structure or ground state is in some doubt; see the notes after the results.", "values": {"energy_to_exchange_two_nearby_atoms_eV": null}, "structure": {"cell": {"a": 6.002, "b": 6.465, "c": 11.217}, "sites": [["K", "4a", 0.0995, 0.1185, 0.4146], ["K", "4a", 0.1697, 0.3409, 0.7782], ["P", "4a", 0.0932, 0.5796, 0.5278], ["P", "4a", 0.1705, 0.186, 0.1032]], "relaxed_in": "r²SCAN+rVV10", "starting_structure": "a measured one from the Crystallography Open Database"}, "ground_state": {"method": "r²SCAN+rVV10", "program": "dft", "energy_above_hull_meV_per_atom": 0, "magnetic_order": "none"}, "notes_on_the_results": {"notes": ["Its energy isn't settled. One K lies 7.0 Å away, about as far as the supercell reaches, yet its bond to one P, which is 6.1 Å from the defect, goes from 3.76 to 3.50 Å. So the distortion may be that of the defect and its copies together, and a lone one's may differ. A pair that lies 0.28 eV above the cheapest fails a check. Of the 40 atoms over 5.0 Å away, it moves 1 by more than the 0.5 Å that is allowed. The largest such move is K's 0.62 Å, so the supercell may be too small for it, or the crystal unstable. In a supercell of 64 atoms that repeats every 12.9 Å, the calculation gave 2.53 eV for the exchange of K2–P2 (3.78 Å). A lone swap's energy in this crystal may be very different, so nothing here counts as a value. A learned potential (PET-OMat) gave DFT its first guess. K1–P1 (3.71 Å), K1–P2 (3.20 Å), K1–P1 (3.24 Å), K1–P2 (3.55 Å) and K2–P2 (3.28 Å) don't count, since on relaxing one of the two atoms goes back to its own site. But the exchange of K1–P1 (3.71 Å) then leaves another defect, with an atom of P 1.6 Å from the nearest P site. That takes only about 1.5 eV, on the relaxation's k-points and with no further check, so the crystal may disorder more easily than its swap suggests.", "The remaining notes are on the crystal's structure and ground state.", "Only estimates put some other structures of this formula higher, so one may still be lower. They rest partly on stored DFT results in the DFT code's r²SCAN, shifted by a fit to the scale of the DFT code's r²SCAN+rVV10, and partly on a structure that a learned potential relaxed, and DFT didn't."]}, "run_times": {"this_property": ["The learned potential PET-OMat, relaxations of a supercell with an antisite pair, 2 runs (64 atoms): 68 s (3 defect positions) and 98 s (11 defect positions) on 16 vCPUs.", "r²SCAN+rVV10 relaxation in a fixed cell, 20 runs (64 atoms, 4 k-points): from 24 s (7 steps) to 1.8 min (27 steps) on 16 vCPUs (AMD EPYC), summing to 17 min.", "r²SCAN+rVV10 single point, 36 runs: from 7 s (16 atoms, 108 k-points) to 57 s (64 atoms, 3×3×3 k-mesh) on 16 vCPUs, summing to 18 min.", "r²SCAN+rVV10 single point (16 atoms, 16 k-points): 12 s on 4 vCPUs (AMD EPYC).", "Together these used 10 vCPU-hours.", "Its runs, timed or not, include those on the perfect crystal."]}}